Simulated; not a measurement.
{"formula": "RbLuMo2O8", "space_group": "P-3m1", "property": "relaxed structure and formation energy", "method": {"name": "r²SCAN", "program": "dft", "known_error": "On oxides and halides in our tests, it missed measured formation enthalpies by 0.07 eV per atom and volumes by 1% on average. Its competing phases and elements may have used any of our builds. Put on one zero, their energies agreed within 0.13 meV per atom in nine of ten, but about one magnetic run in fifty ended in another state."}, "notes": ["A learned potential took the relaxation's first steps, and DFT finished it. No distortion of lower symmetry was looked for, except any that an order of spins or orbitals brings, so the crystal may be unstable against one.", "The hull is built from a list of measured and predicted phases of these elements, in the same method. Most of those were relaxed by a learned potential and then loosely by DFT, which in a few left the potential's cell as it was.", "In our tests the cohesive energies of 22 transition metals missed by 0.4 eV per atom on average, and a compound carries its elements' errors in proportion.", "A label such as O1 counts that element's sites, in the structure's order.", "The formation energy is relative to bcc Rb, hcp Lu (ferromagnetic in r²SCAN, unlike the real metal; the moments lower that metal by about 25 meV per Lu atom), bcc Mo and O₂ molecules.", "In a wide-gap oxide of Ti, V, Nb, Ta, Mo or W, the gap in r²SCAN is typically 0 to 15% below the measured edge of absorption, by our tests."], "values": {"formation_energy_eV_per_atom": -2.602, "energy_above_hull_meV_per_atom": 15, "cohesive_energy_eV_per_atom": 5.86, "band_gap_eV": 4.48, "gap_is_direct": false, "least_direct_gap_eV": 4.51, "density_g_per_cm3": 4.14, "volume_Å3_per_atom": 19.38, "magnetic_order": "none", "dimensions_of_bonding": 3, "is_polar": false, "nearest_neighbours_Å": {"Mo–O": 1.72, "Lu–O": 2.19, "Rb–O": 3.03}, "neighbours": {"Rb": "12 O (6 at 3.03 and 6 at 3.42 Å)", "Lu": "6 O at 2.19 Å [LuO₆ octahedron, angles 86 to 94°]", "Mo": "4 O (1 at 1.72 and 3 at 1.78 Å) [MoO₄ tetrahedron]", "O1": "1 Mo at 1.72 Å and 3 Rb at 3.42 Å", "O2": "1 Mo at 1.78 Å, 1 Lu at 2.19 Å and 1 Rb at 3.03 Å"}, "shortest_distances_of_other_pairs_Å": {"Rb–Lu": 3.83, "Lu–Mo": 3.92, "Rb–Mo": 3.92}, "lowest_mixture_of_other_formulas": [{"formula": "Lu2Mo3O12", "space_group": "Pbcn", "share_of_atoms": 0.567, "formation_energy_eV_per_atom": -2.704, "structure_is_from": "the Materials Project"}, {"formula": "Rb5LuMo4O16", "space_group": "P2/c", "share_of_atoms": 0.433, "formation_energy_eV_per_atom": -2.438, "structure_is_by_analogy": true}], "energy_above_that_mixture_meV_per_atom": -14}, "structure": {"cell": {"a": 5.922, "c": 7.655}, "sites": [["Rb", "1a", 0, 0, 0], ["Lu", "1b", 0, 0, 0.5], ["Mo", "2d", "1/3", "2/3", 0.2501], ["O", "2d", "1/3", "2/3", 0.0253], ["O", "6i", 0.1689, 0.8311, 0.3249]], "relaxed_in": "r²SCAN", "before_relaxation": {"source": "a calculated one from the Open Quantum Materials Database", "space_group": "P-3m1", "cell": {"a": 5.992, "c": 7.876}, "sites": [["Rb", "1a", 0, 0, 0], ["Lu", "1b", 0, 0, 0.5], ["Mo", "2d", "1/3", "2/3", 0.2582], ["O", "2d", "1/3", "2/3", 0.0361], ["O", "6i", 0.1677, 0.8323, 0.3308]]}}, "notes_on_the_results": {"notes": ["Through its 6 O, Lu shares corners with 6 Mo. Through its 4 O, Mo shares corners with 3 Lu. That count leaves out Rb.", "The crystal lies 15 meV per atom above another structure of this formula, one built by analogy with a form of KLuMo₂O₈, in space group Pbcn. That structure has a formation energy of −2.618 eV per atom and 16.0 Å³ per atom, and is listed with 48 atoms in its primitive cell. On its own mesh of k-points, that structure's gap is 3.9 eV in r²SCAN.", "No moments survive from a start with parallel spins.", "The band gap is indirect, from M to Γ. The least direct gap lies at Γ."]}, "run_times": {"relaxation_and_ground_state": ["The learned potential PET-MAD, first guess at the structure, which DFT may not use (12 atoms): 9 s on 4 vCPUs (AMD EPYC).", "r²SCAN single point, 2 runs (12 atoms): 7 s (240 k-points) and 8 s (48 k-points, spin-polarised) on 4 vCPUs (AMD EPYC).", "r²SCAN relaxation (12 atoms, 48 k-points, 5 steps): 8 s on 4 vCPUs (AMD EPYC).", "r²SCAN single point with band energies, 2 runs (12 atoms, 48 k-points): 5 s (bands at 14 k-points) and 6 s (bands at 38 k-points) on 4 vCPUs (AMD EPYC).", "Together these used 2.9 vCPU-minutes."]}}